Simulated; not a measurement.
{"formula": "La2ZnNiO6", "space_group": "R-3", "property": "band gap under pressure", "method": {"name": "r²SCAN+U (U = 2.4 eV on Ni), from cells of slightly less and more volume with the shape and atoms relaxed, at 0 K", "program": "dft", "known_error": "In our tests of r²SCAN on nine mostly stiff crystals without moments, the gap's dE/d ln V was on average 1.0 eV from the measured one and its dE/dP 7 meV per GPa, though a soft crystal's error per GPa can be many times that."}, "notes": ["The remaining notes are on the crystal's structure and ground state.", "In a compound of low-spin Fe, Co or Ni without moments, the gap in r²SCAN+U can be too wide as well as too narrow."], "caution": "Some of these results are doubtful; see the notes after them.", "structure": {"cell": {"a": 5.503, "c": 13.16}, "sites": [["La", "6c", 0, 0, 0.2508], ["Zn", "3a", 0, 0, 0], ["Ni", "3b", 0, 0, 0.5], ["O", "18f", 0.0155, 0.4517, 0.2478]], "relaxed_in": "r²SCAN+U (U = 2.4 eV on Ni)", "starting_structure": "a calculated one from the Materials Project"}, "values": {"gap_slope_with_pressure_meV_per_GPa": 3.3, "gap_slope_with_log_volume_eV": -0.57, "least_direct_gap_slope_with_log_volume_eV": -2.22, "hydrostatic_bulk_modulus_GPa": 175}, "ground_state": {"method": "r²SCAN+U", "program": "dft", "energy_above_hull_meV_per_atom": 2, "band_gap_eV": 1.26, "magnetic_order": "none"}, "notes_on_the_results": {"notes": ["With 2% less and more volume (steps of 0.02 in ln V), and the shape and atoms relaxed, the pressure changes by +3.66 and −3.34 GPa, which is a bulk modulus of 175 GPa. Each 1% of volume changes a by 0.35% and c by 0.30%.", "The r²SCAN+U gap changes by +11 meV when squeezed and by −12 meV when stretched, so dE/d ln V is −0.57 eV and dE/dP is 3.3 meV per GPa.", "The least direct gap changes by +46 meV when squeezed and by −43 meV when stretched, so its dE/d ln V is −2.22 eV and its dE/dP is 12.7 meV per GPa.", "A slope of under 1 eV in the volume is within the method's error, so even its sign is unsure."]}, "run_times": {"this_property": ["r²SCAN+U relaxation in a fixed cell, 5 runs (10 atoms, 7×7×7 k-mesh): from 7 s (1 step) to 14 s (4 steps) on 16 vCPUs (AMD EPYC), summing to 49 s.", "r²SCAN+U single point with band energies, 3 runs (10 atoms, 7×7×7 k-mesh, bands at 49 k-points): 13 to 16 s each on 4 vCPUs (AMD EPYC), summing to 43 s.", "Together these used 16 vCPU-minutes."]}}